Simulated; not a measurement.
{"formula": "C13H12Cl2N4OPb", "space_group": "P-1", "property": "band gap under pressure", "method": {"name": "r²SCAN+rVV10, from cells of slightly less and more volume with the shape and atoms relaxed, at 0 K", "program": "dft", "known_error": "In our tests of r²SCAN on nine mostly stiff crystals without moments, the gap's dE/d ln V was on average 1.0 eV from the measured one and its dE/dP 7 meV per GPa, though a soft crystal's error per GPa can be many times that."}, "notes": ["Its molecules, chains or layers are only weakly bound to one another, so the modulus, and any slope per GPa, is rough.", "The slopes leave out spin–orbit coupling, which can change them.", "The remaining notes are on the crystal's structure and ground state.", "The gap in r²SCAN+rVV10 is typically 20 to 30% too narrow, by our tests."], "values": {"gap_slope_with_pressure_meV_per_GPa": -92.0, "gap_slope_with_log_volume_eV": 1.53, "least_direct_gap_slope_with_log_volume_eV": 1.53, "hydrostatic_bulk_modulus_GPa": 16.6}, "structure": {"cell": {"a": 7.893, "b": 8.552, "c": 10.853, "alpha": 101.6, "beta": 92.59, "gamma": 94.77}, "sites": [["Pb", "2i", 0.1238, 0.1587, 0.163], ["C", "2i", 0.0049, 0.7823, 0.436], ["C", "2i", 0.0629, 0.8537, 0.3387], ["C", "2i", 0.1192, 0.6955, 0.5031], ["C", "2i", 0.123, 0.5363, 0.7743], ["C", "2i", 0.1632, 0.1991, 0.5324], ["C", "2i", 0.1767, 0.3738, 0.9305], ["C", "2i", 0.1942, 0.0479, 0.6935], ["C", "2i", 0.2437, 0.4513, 0.8396], ["C", "2i", 0.2634, 0.1139, 0.5979], ["C", "2i", 0.2755, 0.6388, 0.4425], ["C", "2i", 0.4134, 0.4344, 0.8124], ["C", "2i", 0.4286, 0.2673, 0.9639], ["C", "2i", 0.4936, 0.6593, 0.1247], ["O", "2i", 0.0274, 0.461, 0.1986], ["N", "2i", 0.0335, 0.0635, 0.7237], ["N", "2i", 0.0735, 0.6736, 0.6118], ["N", "2i", 0.183, 0.5999, 0.6779], ["N", "2i", 0.2669, 0.2852, 0.9914], ["H", "2i", 0.0448, 0.3815, 0.9525], ["H", "2i", 0.1931, 0.8474, 0.311], ["H", "2i", 0.2152, 0.2511, 0.4574], ["H", "2i", 0.2499, 0.6051, 0.3407], ["H", "2i", 0.2691, 0.9808, 0.7473], ["H", "2i", 0.3114, 0.6275, 0.6738], ["H", "2i", 0.3144, 0.5342, 0.4757], ["H", "2i", 0.3825, 0.7319, 0.4651], ["H", "2i", 0.3613, 0.6753, 0.1417], ["H", "2i", 0.3939, 0.0972, 0.5752], ["H", "2i", 0.4737, 0.4939, 0.7442], ["H", "2i", 0.4974, 0.1931, 0.015], ["Cl", "2i", 0.187, 0.8778, -0.004], ["Cl", "2i", 0.4519, 0.1969, 0.2926]], "relaxed_in": "r²SCAN+rVV10", "starting_structure": "a measured one from the Crystallography Open Database"}, "ground_state": {"method": "r²SCAN+rVV10", "program": "dft", "energy_above_hull_meV_per_atom": 222, "band_gap_eV": 2.35, "band_gap_with_spin_orbit_eV": 2.34, "magnetic_order": "none"}, "notes_on_the_results": {"notes": ["With 2% less and more volume (steps of 0.02 in ln V), and the shape and atoms relaxed, the pressure changes by +0.36 and −0.30 GPa, which is a bulk modulus of 16.6 GPa. Each 1% of volume changes a by 0.30%, b by 0.39% and c by 0.24%, and the angles too.", "The r²SCAN+rVV10 gap changes by −32 meV when squeezed and by +29 meV when stretched, so dE/d ln V is 1.53 eV and dE/dP is −92.0 meV per GPa.", "The gap stays direct, so the least direct gap has nearly the same slope."]}, "run_times": {"this_property": ["r²SCAN+rVV10 relaxation in a fixed cell, 11 runs (66 atoms, 60 k-points): from 28 s (1 step) to 3.5 min (11 steps) on 16 vCPUs (AMD EPYC), summing to 19 min.", "r²SCAN+rVV10 single point with band energies, 3 runs (66 atoms, 18 k-points): from 20 s (bands at 36 k-points) to 38 s (bands at 54 k-points) on 16 vCPUs (AMD EPYC), summing to 80 s.", "Together these used 5.5 vCPU-hours."]}}